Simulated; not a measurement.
{"title": "NH₃(g) + C₂H₅* → NH₂* + C₂H₆(g), at a surface In atom on InN(11-20)", "sort": "exchange with a surface group", "process": "epitaxy on InN from the vapour, or its doping, pretreatment or contamination", "equation": "NH₃(g) + C₂H₅* → NH₂* + C₂H₆(g)", "surface": "InN(11-20): the unreconstructed a-plane. It is clean but for the reacting site. The site is two bonded surface atoms (In and N), of which the first bears C₂H₅ and the second H. The step takes place at the first of those two atoms. In the equation, * marks a group on the surface.", "molecules": ["ammonia"], "series": [{"series": "exchange with a surface group, as the crystal changes (reaction: NH₃(g) + C₂H₅* → NH₂* + C₂H₆(g); face: (11-20); cover of the other sites: none; other atom's group: H)", "what_changes": "the crystal", "here": "InN, at a surface In atom"}, {"series": "exchange with a surface group, as the reaction changes (crystal: InN; face: (11-20); cover of the other sites: none; other atom's group: H; at a surface In atom)", "what_changes": "the reaction", "here": "NH₃(g) + C₂H₅* → NH₂* + C₂H₆(g)"}, {"series": "exchange with a surface group, as the face changes (reaction: NH₃(g) + C₂H₅* → NH₂* + C₂H₆(g); crystal: InN; cover of the other sites: none; other atom's group: H; at a surface In atom)", "what_changes": "the face", "here": "(11-20)"}], "method": {"slab": "The slab has 5 atomic layers, and was built at the bulk's r²SCAN+rVV10 lattice constants. Its lowest layer is held, as is the underside's ending of H. The top's reconstruction and cover were chosen, and weren't tested against others. For this record DFT relaxed all but the 32 held atoms of the slab's 104 (In₄₀C₂H₂₂N₄₀), in a periodic cell of 12.25 by 11.41 Å at 90° (1.40 nm²) that is 25 Å high.", "dft": "Plane-wave PAW DFT in our DFT code, with a cutoff of 510 eV (around which the plane waves fade out), a 2×2 mesh of k-points shifted from Γ by 0.5 and 0.5 of a step, Gaussian smearing of 0.02 eV and a dipole correction. Each gas is one molecule in a box, at the same cutoff. Structures were converged on r²SCAN+rVV10's own forces, to 0.03 eV/Å unless a doubt says otherwise, by our optimiser, in which a learned potential only chooses the next point. Each energy is then a single point with a search for lower electronic states, magnetic ones included. The values in HSE06-D3(BJ), rev-vdW-DF2 and RPBE are such single points on r²SCAN+rVV10's structures, and not those methods' own minima or saddles. RPBE has no dispersion term, so can put a state that dispersion binds, as it does a large adsorbed molecule, far too high.", "search": "Paths were searched with the potential PET-MAD (PET-MAD-S 1.6, learned from r²SCAN without spin), with D3(BJ) added. From 3 choices of reacting atoms it relaxed 112 poses with the bonds half made, tried to climb from 16 of them to saddles, and drove the bonds from 10 other starts, and found 26 paths, repeats included. A first search, which drew the gas to the group's own site, gave a higher path. This one drew it to the bare atoms beside that site. 5 of the lowest paths were then tried in DFT. The record gives one that runs downhill from the gas if there is one, and otherwise the lowest, preferring those without side reactions. Each saddle has a negative curvature in DFT, and was followed down on both sides. A lower path, or another reaction altogether, may exist. Any barrier between the gas and the path's start wasn't searched for in DFT.", "zero_point_terms": "They are harmonic, from the vibrations of 20 atoms at and around the reacting bonds, with all the others held. Each is for r²SCAN+rVV10's own states, and needn't suit a method whose value is between others.", "warnings": "The optimiser's points go through the program's interface for dynamics, which can warn of a trajectory's energy whenever the search jumps to an unrelated structure. A real change of electronic state at a given structure shows against its single point, and is then listed as a doubt."}, "known_errors": ["This sort of step hasn't been checked against measurements. Where 17 of our saddles' energies from the gas were set against experiments, mostly for small molecules on silicon and metals, r²SCAN+rVV10 was off by 0.38 eV on average (70% of their mean size), and too low in 16. On the same structures the error was 0.30 eV (55%) in rev-vdW-DF2, 0.28 eV (51%) in RPBE.", "In 94 random steps of this kind, a second search with two to four times the tries found a path more than 0.1 eV lower, or one with no barrier, in 6, where barriers averaged 1.0 eV. Six slower ones hadn't ended, and neither search can find a mechanism that wasn't among its routes.", "On our structures, mostly of non-metals, VASP's single points repeated 133 of r²SCAN+rVV10's barriers to 0.008 eV on average (1% of their mean size), and 159 reaction energies to 0.012 eV (1%). A finer k-mesh moved such values by under 0.01 eV on average (under 1%), and by 0.17 eV at most.", "Energies are electronic ones, extrapolated to no smearing, with no zero-point, thermal or entropy terms and no spin–orbit coupling. They hold for this slab and coverage, and the slab's size wasn't varied for this case."], "doubts": ["Some of these results are doubtful; see the notes after them."], "reacting_bonds": {"site_and_mechanism": "the molecule's H atom bonds to the surface group's C atom, and the rest of the molecule stays on the surface", "bonds_to_form": ["H106–C98"], "bonds_to_break": ["N105–H106", "In10–C98"], "pairs_that_the_search_drew_together": ["N105–In6"]}, "outcome": "One saddle was found on the path.", "values": [{"quantity": "barrier", "definition": "The energy of the saddle less that of the adsorbed complex. The path itself starts 0.09 eV above the latter, and no barrier between those two was calculated.", "eV": {"r²SCAN+rVV10": 1.76, "HSE06-D3(BJ)": 1.85, "rev-vdW-DF2": 1.71, "RPBE": 1.72}, "agreement": "The slab's 3 methods with dispersion span 0.14 eV, or 8% of r²SCAN+rVV10's value.", "zero_point_term_to_add_eV": {"r²SCAN+rVV10": -0.17}}, {"quantity": "saddle's energy from the gas", "definition": "The energy of the saddle less that of the reactants apart. It's negative where the saddle lies below the gas's level.", "eV": {"r²SCAN+rVV10": 0.09, "HSE06-D3(BJ)": 0.2, "rev-vdW-DF2": 0.21, "RPBE": 0.74}, "agreement": "The slab's 3 methods with dispersion agree on the sign, and span 0.12 eV. RPBE, without dispersion, has the same sign as r²SCAN+rVV10.", "zero_point_term_to_add_eV": {"r²SCAN+rVV10": -0.06}}, {"quantity": "reverse barrier", "definition": "The energy of the saddle less that of the path's end.", "eV": {"r²SCAN+rVV10": 0.44, "HSE06-D3(BJ)": 0.45, "rev-vdW-DF2": 0.42, "RPBE": 0.54}, "agreement": "The slab's 3 methods with dispersion span 0.03 eV, or 7% of r²SCAN+rVV10's value.", "zero_point_term_to_add_eV": {"r²SCAN+rVV10": -0.11}}, {"quantity": "largest rise", "definition": "Each method's own largest rise from one state to a later one, between the reactants and the products, among the states that it calculated. In r²SCAN+rVV10 it's from the adsorbed complex to the products apart.", "eV": {"r²SCAN+rVV10": 1.78, "HSE06-D3(BJ)": 1.9, "rev-vdW-DF2": 1.71, "RPBE": 1.72}, "agreement": "The slab's 3 methods with dispersion span 0.19 eV, or 11% of r²SCAN+rVV10's value.", "zero_point_term_to_add_eV": {"r²SCAN+rVV10": -0.08}}, {"quantity": "adsorption energy", "definition": "The energy of the adsorbed complex less that of the reactants apart. It's negative where the gas binds, before it reacts. Only places near the reacting sites were searched.", "eV": {"r²SCAN+rVV10": -1.67, "HSE06-D3(BJ)": -1.65, "rev-vdW-DF2": -1.49, "RPBE": -0.98}, "agreement": "The slab's 3 methods with dispersion agree on the sign, and span 0.18 eV, or 11% of r²SCAN+rVV10's value. RPBE, without dispersion, has the same sign as r²SCAN+rVV10.", "zero_point_term_to_add_eV": {"r²SCAN+rVV10": 0.11}}, {"quantity": "reaction energy", "definition": "The energy of the products apart less that of the reactants apart. It's negative where the step releases energy. The surface after was relaxed from this path's end, and may not be in its lowest form.", "eV": {"r²SCAN+rVV10": 0.11, "HSE06-D3(BJ)": 0.25, "rev-vdW-DF2": 0.11, "RPBE": 0.01}, "agreement": "The slab's 3 methods with dispersion agree on the sign, and span 0.14 eV, or 127% of r²SCAN+rVV10's value.", "zero_point_term_to_add_eV": {"r²SCAN+rVV10": 0.03}}, {"quantity": "reaction energy to the lowest product found", "definition": "The same equation's energy, to the lowest product of a separate search over sites and conformers, which a learned potential proposed and DFT relaxed. The only path that was found to it lay higher. This case's series take this value. Its route or site, before it relaxed: the product of the first search's path. In it In10 is bonded to N12, N24 and N7; N105 is bonded to H108, H107 and In13.", "eV": {"r²SCAN+rVV10": -0.44, "HSE06-D3(BJ)": -0.32, "rev-vdW-DF2": -0.42, "RPBE": -0.45}, "agreement": "The slab's 3 methods with dispersion agree on the sign, and span 0.12 eV, or 27% of r²SCAN+rVV10's value. RPBE, without dispersion, has the same sign as r²SCAN+rVV10."}, {"quantity": "reaction energy before anything leaves", "definition": "The energy of the path's end less that of the reactants apart.", "eV": {"r²SCAN+rVV10": -0.35, "HSE06-D3(BJ)": -0.25, "rev-vdW-DF2": -0.21, "RPBE": 0.2}, "agreement": "The slab's 3 methods with dispersion agree on the sign, and span 0.14 eV, or 40% of r²SCAN+rVV10's value. RPBE, without dispersion, has the opposite sign to r²SCAN+rVV10.", "zero_point_term_to_add_eV": {"r²SCAN+rVV10": 0.06}}, {"quantity": "desorption energy of what leaves", "definition": "The energy of the products apart less that of the path's end. It includes the surface's relaxation afterwards, and no barrier to it was searched for.", "eV": {"r²SCAN+rVV10": 0.46, "HSE06-D3(BJ)": 0.5, "rev-vdW-DF2": 0.32, "RPBE": -0.19}, "agreement": "The slab's 3 methods with dispersion agree on the sign, and span 0.18 eV, or 39% of r²SCAN+rVV10's value. RPBE, without dispersion, has the opposite sign to r²SCAN+rVV10.", "zero_point_term_to_add_eV": {"r²SCAN+rVV10": -0.03}}], "rate_constants": {"about": "log₁₀ of rates in s⁻¹ over one saddle at one site, by harmonic transition-state theory. Each takes its method's energies, and r²SCAN+rVV10's quantum vibrations of the atoms that the zero-point terms cover, with those under 50 cm⁻¹ raised to that. The spread is that of the methods with dispersion. It isn't the whole error, since tunnelling, other paths, anharmonic motion and the other atoms' entropy are left out. None is given where a barrier is too low for the theory, or from a molecule that the method binds by under 3kT. They haven't been checked against measurements, and aren't rates of growth or etching.", "tables": [{"of": "From the gas over the saddle. It's for a free site and an ideal gas at 1 Torr, and holds while adsorbed molecules mostly desorb again. None is given where they would mostly fill the site.", "rates": [{"celsius": 400, "log10_per_second": {"r²SCAN+rVV10": null, "HSE06-D3(BJ)": null, "rev-vdW-DF2": 0.9, "RPBE": -3.1}}, {"celsius": 550, "log10_per_second": {"r²SCAN+rVV10": 1.9, "HSE06-D3(BJ)": 1.2, "rev-vdW-DF2": 1.2, "RPBE": -2.1}, "spread_in_decades": 0.7}, {"celsius": 700, "log10_per_second": {"r²SCAN+rVV10": 2.0, "HSE06-D3(BJ)": 1.4, "rev-vdW-DF2": 1.4, "RPBE": -1.3}, "spread_in_decades": 0.6}]}, {"of": "From the adsorbed complex over the saddle. The molecule can desorb instead, so this doesn't rank gases by how readily they react.", "rates": [{"celsius": 400, "log10_per_second": {"r²SCAN+rVV10": 1.0, "HSE06-D3(BJ)": 0.2, "rev-vdW-DF2": 1.3, "RPBE": 1.2}, "spread_in_decades": 1.1}, {"celsius": 550, "log10_per_second": {"r²SCAN+rVV10": 3.2, "HSE06-D3(BJ)": 2.6, "rev-vdW-DF2": 3.5, "RPBE": 3.4}, "spread_in_decades": 0.9}, {"celsius": 700, "log10_per_second": {"r²SCAN+rVV10": 4.7, "HSE06-D3(BJ)": 4.3, "rev-vdW-DF2": 5.0, "RPBE": 4.9}, "spread_in_decades": 0.7}]}, {"of": "Backwards from the path's end over the saddle. The molecule can desorb instead, so this doesn't rank gases by how readily they react.", "rates": [{"celsius": 400, "log10_per_second": {"r²SCAN+rVV10": 9.4, "HSE06-D3(BJ)": 9.3, "rev-vdW-DF2": 9.5, "RPBE": null}, "spread_in_decades": 0.2}, {"celsius": 550, "log10_per_second": {"r²SCAN+rVV10": 9.8, "HSE06-D3(BJ)": 9.8, "rev-vdW-DF2": 10.0, "RPBE": null}, "spread_in_decades": 0.2}, {"celsius": 700, "log10_per_second": {"r²SCAN+rVV10": 10.2, "HSE06-D3(BJ)": 10.1, "rev-vdW-DF2": 10.3, "RPBE": null}, "spread_in_decades": 0.2}]}]}, "states": {"about": "All of these are r²SCAN+rVV10's, unless a key names another method. An atom's number is its place in the cell, and a bonded neighbour is any atom within about 1.3 times the sum of the covalent radii, which at a saddle can be a mere contact. Energies count from the surface before the step, with any arriving gas far away. An imaginary wavenumber is from DFT's curvature along a direction that the optimiser's model gave, so its size is a lower limit. Stiff vibrations are the harmonic ones above 1300 cm⁻¹, of the atoms around the reacting bonds alone. A slab's gap and edges are those of the whole thin slab at its k-points, surface states and underside included, so they aren't the material's own. Those points omit Γ, so they can overstate even the slab's gap, and serve only to compare states. Where a molecule has no bound empty level, its LUMO is a state of its box. The dipole is the whole cell's, and is positive where its positive end is on top.", "in_order": [{"state": "the surface before the step", "is": "a minimum", "lengths_Å": {"In10–C98": 2.18}, "bonded_neighbours_Å": {"In6": "N8 2.06, N3 2.08, N20 2.14", "In10": "N12 2.11, N24 2.21, N7 2.28, C98 2.18", "C98": "H104 1.09, H103 1.09, C99 1.53, In10 2.18"}, "bader_charges_e": {"In6": 1.43, "In10": 1.45, "C98": -0.3}, "gap_eV": {"r²SCAN+rVV10": 1.24, "HSE06-D3(BJ)": 1.89}, "band_edges_from_the_vacuum_eV": {"r²SCAN+rVV10": {"highest_filled": -5.22, "lowest_empty": -3.97}, "HSE06-D3(BJ)": {"highest_filled": -5.6, "lowest_empty": -3.71}}, "dipole_e_Å": 0.45}, {"state": "the arriving gas", "is": "a molecule of NH₃", "lengths_Å": {"N105–H106": 1.01}, "stiff_vibrations_per_cm": [1670, 1671, 3473, 3592, 3595], "bonded_neighbours_Å": {"N105": "H106 1.01, H107 1.01, H108 1.01", "H106": "N105 1.01"}, "bader_charges_e": {"N105": -1.05, "H106": 0.35}, "homo_lumo_gap_eV": {"r²SCAN+rVV10": 6.23, "HSE06-D3(BJ)": 6.76}}, {"state": "the adsorbed complex", "is": "a minimum off the path, the lowest that was found with the gas whole, which may lie at another site", "energy_eV": -1.67, "lengths_Å": {"N105–H106": 1.01, "N105–In5": 2.26, "H108–In5": 2.65}, "bonded_neighbours_Å": {"In5": "N4 2.09, N7 2.13, N19 2.16, N105 2.26", "N105": "H106 1.01, H107 1.03, H108 1.04, In5 2.26", "H106": "N105 1.01", "H108": "N105 1.04"}, "bader_charges_e": {"In5": 1.58, "N105": -1.21, "H106": 0.39, "H108": 0.45, "sum over the atoms from the gas": 0.09}, "gap_eV": {"r²SCAN+rVV10": 1.25, "HSE06-D3(BJ)": 1.91}, "dipole_e_Å": 0.77, "other_bonds_since_the_reactants": "In5–N105 formed"}, {"state": "the path's start", "is": "a minimum", "energy_eV": -1.58, "lengths_Å": {"H106–C98": 3.21, "N105–H106": 1.03, "In10–C98": 2.18, "N105–In6": 2.27}}, {"state": "the saddle", "is": "a saddle", "energy_eV": 0.09, "lengths_Å": {"H106–C98": 1.3, "N105–H106": 1.47, "In10–C98": 2.42, "N105–In6": 2.15}, "angles_deg": {"N105–H106–C98": 169, "In10–C98–H106": 140}, "imaginary_wavenumber_per_cm": 943, "bonded_neighbours_Å": {"In6": "N8 2.11, N3 2.13, N105 2.15, N20 2.21", "In10": "N12 2.08, N24 2.15, N7 2.21, C98 2.42", "C98": "H104 1.10, H103 1.10, H106 1.30, C99 1.52, In10 2.42", "N105": "H107 1.02, H108 1.02, In6 2.15", "H106": "C98 1.30"}, "bader_charges_e": {"In6": 1.58, "In10": 1.51, "C98": -0.45, "N105": -1.18, "H106": 0.36}, "gap_eV": {"r²SCAN+rVV10": 1.25, "HSE06-D3(BJ)": 1.9}, "dipole_e_Å": 0.72}, {"state": "the path's end", "is": "a minimum", "energy_eV": -0.35, "lengths_Å": {"H106–C98": 1.09, "N105–H106": 2.58, "In10–C98": 2.81, "N105–In6": 2.09}, "bonded_neighbours_Å": {"In6": "N105 2.09, N8 2.12, N3 2.15, N20 2.27", "In10": "N12 2.05, N24 2.10, N7 2.16", "C98": "H106 1.09, H104 1.10, H103 1.11, C99 1.52", "N105": "H107 1.02, H108 1.02, In6 2.09", "H106": "C98 1.09"}, "bader_charges_e": {"In6": 1.58, "In10": 1.52, "C98": -0.05, "N105": -1.24, "H106": 0.08}, "gap_eV": {"r²SCAN+rVV10": 1.01, "HSE06-D3(BJ)": 1.68}, "dipole_e_Å": 0.44}, {"state": "the surface after the step", "is": "a minimum", "lengths_Å": {"N105–In6": 2.08}, "stiff_vibrations_per_cm": [1553, 3419, 3450, 3517], "bonded_neighbours_Å": {"In6": "N105 2.08, N8 2.12, N3 2.16, N20 2.27", "In10": "N12 2.04, N24 2.09, N7 2.15", "N105": "H108 1.02, H107 1.02, In6 2.08"}, "bader_charges_e": {"In6": 1.59, "In10": 1.45, "N105": -1.24}, "gap_eV": {"r²SCAN+rVV10": 0.87, "HSE06-D3(BJ)": 1.52}, "band_edges_from_the_vacuum_eV": {"r²SCAN+rVV10": {"highest_filled": -5.16, "lowest_empty": -4.29}, "HSE06-D3(BJ)": {"highest_filled": -5.58, "lowest_empty": -4.06}}, "dipole_e_Å": 0.25}, {"state": "the leaving gas", "is": "a molecule of C₂H₆", "lengths_Å": {"H106–C98": 1.09}, "bonded_neighbours_Å": {"C98": "H103 1.09, H104 1.09, H106 1.09, C99 1.52", "H106": "C98 1.09"}, "bader_charges_e": {"C98": 0.06, "H106": -0.02}, "homo_lumo_gap_eV": {"r²SCAN+rVV10": 8.38, "HSE06-D3(BJ)": 8.79}}]}, "structures": {"about": "Positions in Å of the reacting groups and the atoms that hold them, with the vacuum along +z. The slab is periodic in its plane, so two bonded atoms may be printed a cell apart. The minima and saddles are r²SCAN+rVV10's.", "the path's start": "N3 13.29 2.23 14.55; In6 11.31 2.98 14.48; N7 5.16 5.04 14.48; N8 11.18 5.06 14.55; In10 7.30 5.79 14.72; N12 7.17 7.89 14.52; N20 10.23 2.20 12.75; N24 8.12 5.06 12.81; C98 8.16 5.01 16.57; C99 8.01 5.97 17.74; H100 6.96 6.14 18.01; H101 8.52 5.61 18.64; H102 8.43 6.96 17.51; H103 7.69 4.04 16.78; H104 9.21 4.84 16.33; N105 9.98 1.89 15.96; H106 9.00 2.05 15.67; H107 10.08 2.12 16.94; H108 10.23 0.90 15.80", "the saddle": "N3 13.28 2.25 14.56; In6 11.27 2.96 14.62; N7 5.15 5.03 14.48; N8 11.19 5.07 14.51; In10 7.22 5.83 14.55; N12 7.18 7.91 14.57; N20 10.23 2.21 12.81; N24 8.14 5.05 12.77; C98 8.39 4.67 16.32; C99 7.94 5.23 17.66; H100 7.34 4.49 18.20; H101 8.81 5.44 18.29; H102 7.36 6.15 17.61; H103 7.75 3.95 15.80; H104 9.19 5.20 15.77; N105 10.12 2.53 16.38; H106 9.20 3.67 16.48; H107 10.71 2.39 17.20; H108 9.56 1.69 16.29", "the path's end": "N3 13.24 2.25 14.54; In6 11.20 2.92 14.70; N7 5.13 5.02 14.48; N8 11.16 5.03 14.54; In10 7.11 5.89 14.36; N12 7.18 7.94 14.56; N20 10.23 2.22 12.77; N24 8.14 5.03 12.75; C98 8.37 5.02 16.71; C99 7.78 5.97 17.73; H100 7.14 5.44 18.44; H101 8.57 6.46 18.30; H102 7.18 6.76 17.27; H103 7.60 4.41 16.19; H104 9.03 5.52 15.99; N105 10.07 2.07 16.24; H106 9.01 4.25 17.15; H107 10.27 1.07 16.26; H108 9.08 2.15 16.00"}, "notes_on_the_results": {"doubts": ["In the adsorbed complex, from which the barrier counts, the gas is bonded to In5 and not to the reacting site. It binds there by 1.67 eV in r²SCAN+rVV10, so much of that value may be its release, and not the reaction's own barrier.", "This path's product lies 0.5 eV above the lowest that was found in r²SCAN+rVV10, so the rise to it is this path's alone, and the step's may be far lower.", "In its lowest product the fragment is on a neighbouring In atom, and the group's own site is bare, so the reaction energy includes any difference between those sites."]}, "run_times": ["relaxations with the learned potential PET-MAD and D3(BJ) (104 atoms): 95 s on 8 vCPUs (Intel Xeon).", "search for the step's paths with the learned potential PET-MAD and D3(BJ), 2 runs (108 atoms): 851 to 1,146 s each on 16 vCPUs (AMD EPYC, Intel Xeon).", "r²SCAN+rVV10 relaxation in our DFT code, with the learned potential PET-MAD choosing the steps, 12 runs (100 to 108 atoms): 42 to 354 s each on 16 vCPUs (AMD EPYC, Intel Xeon).", "r²SCAN+rVV10 single point in our DFT code, with a search for lower electronic states, 18 runs (100 to 108 atoms): 91 to 576 s each on 16 vCPUs (AMD EPYC, Intel Xeon).", "r²SCAN+rVV10 relaxation of a molecule in our DFT code, with the learned potential PET-MAD choosing the steps, 3 runs (4 to 8 atoms): 12 to 30 s each on 8 vCPUs (AMD EPYC, Intel Xeon).", "r²SCAN+rVV10 single point of a molecule in our DFT code, with a search for lower electronic states, 3 runs (4 to 8 atoms): 13 to 42 s each on 8 vCPUs (AMD EPYC, AMD EPYC 9755, Intel Xeon).", "r²SCAN+rVV10 search for saddles and their ends in our DFT code, with the learned potential PET-MAD choosing the steps, 2 runs (108 atoms): 842 to 1,144 s each on 16 vCPUs (AMD EPYC).", "rev-vdW-DF2 single point of a molecule in our DFT code, with a search for lower electronic states, 3 runs (4 to 8 atoms): 10 to 40 s each on 8 vCPUs (AMD EPYC, Intel Xeon).", "RPBE single point of a molecule in our DFT code, with a search for lower electronic states, 3 runs (4 to 8 atoms): 6 to 11 s each on 8 vCPUs (AMD EPYC).", "HSE06-D3(BJ) single point of a molecule in our DFT code, with a search for lower electronic states, 3 runs (4 to 8 atoms): 11 to 46 s each on 8 vCPUs (AMD EPYC, Intel Xeon).", "ωB97M-V single point of a molecule in our DFT code, with a search for lower electronic states, 2 runs (4 to 8 atoms): 32 to 95 s each on 8 vCPUs (AMD EPYC, Intel Xeon).", "rev-vdW-DF2 single point in our DFT code, with a search for lower electronic states, 2 runs (100 to 104 atoms): 150 to 191 s each on 16 vCPUs (AMD EPYC, Intel Xeon).", "RPBE single point in our DFT code, with a search for lower electronic states, 2 runs (100 to 104 atoms): 71 to 472 s each on 16 vCPUs (AMD EPYC, Intel Xeon).", "HSE06-D3(BJ) single point in our DFT code, with a search for lower electronic states (104 atoms): 23 s on one H100.", "ωB97M-V single point in our DFT code, with a search for lower electronic states (104 atoms): 59 s on one H100.", "rev-vdW-DF2 single points on 4 structures in our DFT code, with a search for lower electronic states, 2 runs (108 atoms): 458 to 463 s each on 16 vCPUs (AMD EPYC).", "RPBE single points on 4 structures in our DFT code, with a search for lower electronic states, 2 runs (108 atoms): 268 to 358 s each on 16 vCPUs (AMD EPYC).", "HSE06-D3(BJ) single points on 4 structures in our DFT code, with a search for lower electronic states (108 atoms): 98 s on one H100.", "ωB97M-V single points on 4 structures in our DFT code, with a search for lower electronic states (108 atoms): 237 s on one H100.", "r²SCAN+rVV10 force constants by finite differences in our DFT code, 10 runs (100 to 108 atoms): 661 to 2,649 s each on 16 vCPUs (AMD EPYC, Intel Xeon).", "r²SCAN+rVV10 force constants by finite differences in our DFT code, 3 runs (4 to 8 atoms): 40 to 133 s each on 8 vCPUs (AMD EPYC).", "HSE06-D3(BJ) single points on 4 structures in our DFT code, with a search for lower electronic states (108 atoms): 2,536 s on 16 vCPUs (AMD EPYC).", "search for the lowest product with the learned potential PET-MAD and D3(BJ) (108 atoms): 323 s on 16 vCPUs (AMD EPYC).", "HSE06-D3(BJ) single point in our DFT code, with a search for lower electronic states (100 atoms): 1,223 s on 16 vCPUs (Intel Xeon).", "ωB97M-V single point in our DFT code, with a search for lower electronic states (100 atoms): 4,552 s on 16 vCPUs (Intel Xeon)."]}